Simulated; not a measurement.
{"formula": "YBi3Se6", "space_group": "P2_1/m", "property": "orbital make-up of the electronic states", "method": {"name": "r²SCAN+rVV10, with Löwdin's projections of the states", "program": "our DFT code", "known_error": "In our tests on 61 crystals, our DFT code and VASP agreed within 0.05 eV on a centre and 1 point on a share nine times in ten, but another choice of orbitals often changes a share by 10 to 60% of itself, and typically moves a centre by 0.1 eV, or by 0.3 for an early metal's d and 0.7 for a metal's p."}, "notes": ["Our DFT code projects the states on free atoms' orbitals, made orthogonal by Löwdin's method, and our own script averages over energy, so counts and shares are approximate.", "A shell's centre is the mean energy of the middle 80% of its filled states, over all its element's atoms, and its marks are the means around their 10% and 90% points. Its count includes its share of the bonds, so a formally empty shell has one too.", "Energies are from the valence-band top, and states are counted down to −17 eV. A shell may have gaps between its marks, so its centre is a mean and needn't be a level. Weight in a distant band can pull a mark far out, and the centre too.", "The shares of the highest filled and the lowest empty state are means over any states that are degenerate with them. Those within 0.3 eV can differ, since a flatter band nearby can outweigh that state.", "The rest of the states lies in shells that aren't named, such as most elements' outer s, or in no orbital, as between the atoms. Most metals' empty p shells aren't projected on, so their neighbours' counts and shares take in part of that weight.", "The d shell of Y is wide enough to take in part of the neighbours' states, so its weight in the filled states can be too high.", "These states are calculated without spin–orbit coupling, which would split Bi 6p and Se 4p, and could mix or swap the make-up of the band edges.", "The remaining notes are on the crystal's structure and ground state.", "Without spin–orbit coupling, the gap in r²SCAN+rVV10 of a compound of Pb, Bi or Po can be far wider than the real one, as it is in PbTe and Bi₂Te₃.", "With spin–orbit coupling a gap in r²SCAN+rVV10 is usually too narrow, so it needn't be nearer the real one than the gap without."], "caution": "The crystal's structure or ground state is in some doubt; see the notes after the results.", "values": {"filled_shells": {"Y 4d": {"electrons_per_atom": 1.7, "centre_eV": null, "lower_mark_eV": null, "upper_mark_eV": -1.0}, "Bi 6s": {"electrons_per_atom": 2.0, "centre_eV": -10.5, "lower_mark_eV": -13.9, "upper_mark_eV": -4.0}, "Bi 6p": {"electrons_per_atom": 2.3, "centre_eV": null, "lower_mark_eV": null, "upper_mark_eV": -1.8}, "Se 4p": {"electrons_per_atom": 4.6, "centre_eV": -2.45, "lower_mark_eV": -4.8, "upper_mark_eV": -0.9}}, "shares_within_0.3_eV_of_the_valence_band_top_percent": {"Se 4p": 84, "Bi 6s": 6, "Bi 6p": 6, "Y 4d": 1, "the rest": 3}, "shares_within_0.3_eV_of_the_conduction_band_bottom_percent": {"Bi 6p": 66, "Se 4p": 14, "Y 4d": 5, "Bi 6s": 1, "the rest": 14}, "shares_of_the_highest_filled_state_percent": {"Se 4p": 86, "Bi 6s": 6, "Bi 6p": 5, "the rest": 3}, "shares_of_the_lowest_empty_state_percent": {"Bi 6p": 70, "Se 4p": 8, "Y 4d": 3, "the rest": 19}}, "structure": {"cell": {"a": 12.107, "b": 4.078, "c": 11.996, "beta": 107.11}, "sites": [["Y", "2e", 0.187, 0.25, 0.0378], ["Bi", "2e", 0.337, 0.25, 0.4323], ["Bi", "2e", 0.5937, 0.25, 0.1497], ["Bi", "2e", 0.9767, 0.25, 0.6933], ["Se", "2e", 0.1198, 0.25, 0.4736], ["Se", "2e", 0.2459, 0.25, 0.8067], ["Se", "2e", 0.5828, 0.25, 0.404], ["Se", "2e", 0.6165, 0.25, 0.9263], ["Se", "2e", 0.7799, 0.25, 0.7656], ["Se", "2e", 0.9641, 0.25, 0.1033]], "relaxed_in": "r²SCAN+rVV10", "starting_structure": "a calculated one from the Alexandria database"}, "ground_state": {"method": "r²SCAN+rVV10", "program": "our DFT code", "energy_above_hull_meV_per_atom": 23, "magnetic_order": "none"}, "notes_on_the_results": {"notes": ["Part of Y 4d lies far down, among the s bands, which pull its lower mark down to −11.6 eV, and can pull its centre too, which comes out at −3.25 eV, so neither is given as a value.", "Part of Bi 6p lies far down, among the s bands, which pull its lower mark down to −11.1 eV, and can pull its centre too, which comes out at −4.11 eV, so neither is given as a value.", "The remaining notes are on the crystal's structure and ground state.", "The ground state's band edges weren't searched for again with spin–orbit coupling, so its gap with that may be too wide."]}, "run_times": {"this_property": ["Our DFT code, r²SCAN+rVV10 single point with density of states (20 atoms, 54 k-points, 350-point k-mesh for the density of states): 78 s on 16 vCPUs (AMD EPYC)."]}}